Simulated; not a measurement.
{"formula": "Zr6MoRu5", "space_group": "Cmmm", "property": "optical response and colour of a metal", "method": {"name": "r²SCAN", "program": "dft", "known_error": "In our tests on 21 metals, its reflectance near 633 nm missed the measured one by 4 percentage points in the median, but by 19 to 28 in copper, TiN and AuAl₂, and in an earlier test by 38 in VN."}, "notes": ["The spectrum is that of independent particles, without local fields or spin–orbit coupling. The free electrons' damping isn't calculated, but taken as 0.1 eV. The transitions between bands are smeared by 0.1 eV, and their lifetimes, which would smooth peaks and dips, are left out.", "A reflectance is a flat surface's at normal incidence, and the colour is that of its mirror reflection in daylight. They and ε are means over polarisations. The film is free-standing and has that mean ε, and the sunlight is AM1.5G. The sphere is far smaller than the wavelength, and a value for a range is a mean over photon energy.", "The lowest plasmon is taken as the first energy at which ε₁ rises through zero with an ε₂ under 2, or under 5 if that zero is sharp. The strongest peak of energy loss can lie far higher. Over 8 eV ε₁ often grazes zero, so the plasmon can be many eV wide, and another zero could have counted. Its energy hasn't been tested against measurement."], "values": {"unscreened_plasma_energy_of_free_electrons_eV": 5.08, "least_unscreened_plasma_energy_over_polarisations_eV": 4.81, "polarisation_of_plasmon_and_onset": "none, as they are those of the mean ε", "lowest_plasmon_eV": 11.65, "interband_onset_eV": null, "reflectance_percent": {"450 nm": 53, "550 nm": 55, "633 nm": 55, "650 nm": 55}, "permittivity_at_633_nm": {"ε1": 8.1, "ε2": 27}, "interband_ε2": {"0.5 eV": 36, "0.75 eV": 22, "1 eV": 18, "1.25 eV": 20, "1.5 eV": 24, "2 eV": 26, "3 eV": 24, "5 eV": 14}, "colour_CIELAB": {"L*": 79, "a*": 0, "b*": 1, "C*": 1}, "sunlight_absorbed_by_an_opaque_piece_percent": 43, "daylight_through_a_10_nm_film_percent": 17, "width_of_hyperbolic_range_eV": 0.0, "absorption_of_a_small_sphere_in_water_um2_per_um3": {"400 to 700 nm": 9.2, "700 to 1350 nm": 4.8}, "mean_interband_ε2_from_800_to_2500_nm": 22}, "structure": {"cell": {"a": 4.622, "b": 13.869, "c": 6.54}, "sites": [["Zr", "4k", 0, 0, 0.2497], ["Zr", "8n", 0, 0.3335, 0.2492], ["Mo", "2b", 0.5, 0, 0], ["Ru", "2c", 0.5, 0, 0.5], ["Ru", "4i", 0, 0.1679, 0], ["Ru", "4j", 0, 0.1674, 0.5]], "relaxed_in": "r²SCAN", "starting_structure": "a calculated one from the Alexandria database"}, "ground_state": {"method": "r²SCAN", "program": "dft", "energy_above_hull_meV_per_atom": 16, "magnetic_order": "none"}, "notes_on_the_results": {"notes": ["The free electrons' plasma energy is 5.08 eV (5.1 along a, 4.8 along b and 5.3 along c). The mean ε₁ first rises through zero at 1.05 eV, but with an ε₂ of 20 that is too damped to count as a plasmon. The lowest zero that is sharp, or has little loss, is the plasmon at 11.65 eV.", "Up to 8 eV, the mean ε₂ of the transitions between bands has a local peak of 28 at 1.8 eV. It is already over 1 at 0.3 eV, the lowest energy that is looked at, so no onset is given. A clear window, in which it stays under 1 just above the plasmon, is looked for only where the plasmon lies under 5 eV.", "Between 0.5 and 5 eV, a small sphere of it in water absorbs with its most prominent peak at 1.05 eV, where its cross-section for each volume is 5.4 μm² per μm³ and ε is 0.11 + 19i for the polarisation that absorbs most. By 5 eV that cross-section has risen further, to 38. The sphere's plasmon needs ε₁ near −3.5 and a small ε₂.", "From 3.29 eV to 3.59 eV, ε₁ is negative for one polarisation and positive for another. But to count as hyperbolic it has to be larger in size than ε₂ in both, and no such range is 0.05 eV wide. Within that stretch it comes nearest at 3.38 eV, where ε is 0.80 + 22i along a, −0.31 + 21i along b and −0.94 + 25i along c."]}, "run_times": {"this_property": ["r²SCAN single point with independent-particle optics (12 atoms, 320 k-points, 80-point k-mesh for the optics, 207 bands, k·p interpolation between the k-points): 3.5 min on 4 vCPUs (Intel Xeon)."]}}